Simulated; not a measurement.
{"formula": "RuAsO4", "space_group": "I4_1md", "property": "magnetic moments under pressure", "method": {"name": "r²SCAN, from cells of slightly less and more volume with the shape and atoms relaxed, at 0 K", "program": "dft", "known_error": "In our tests of r²SCAN on three strongly magnetic metals, the net moment's fall with pressure was within 12% of the measured one in two of them, but three times too small in YFe₂, and in 29 crystals whose d ln m/d ln V was 1 or more, another meta-GGA found no magnetic order in half, and typically differed by a factor of two in the rest."}, "notes": ["The remaining notes are on the crystal's structure and ground state.", "Without a U, r²SCAN can turn an insulating oxide or halide with moments into a metal.", "r²SCAN can give a metal moments that are too large, or that the real one lacks, and can choose the wrong order."], "caution": "The crystal's structure or ground state is in some doubt; see the notes after the results.", "values": {"log_moment_slope_with_log_volume": 0.62, "hydrostatic_bulk_modulus_GPa": 224}, "structure": {"cell": {"a": 6.345, "c": 6.021}, "sites": [["Ru", "4a", 0, 0, 0], ["As", "4a", 0, 0, 0.4878], ["O", "8b", 0, 0.1921, 0.7235], ["O", "8b", 0, 0.191, 0.2558]], "relaxed_in": "r²SCAN", "starting_structure": "a calculated one from the Alexandria database"}, "ground_state": {"method": "r²SCAN", "program": "dft", "energy_above_hull_meV_per_atom": 40, "magnetic_order": "antiferromagnetic"}, "notes_on_the_results": {"notes": ["With 2% less and more volume (steps of 0.02 in ln V), and the shape and atoms relaxed, in the same magnetic order, the pressure changes by +4.72 and −4.23 GPa, which is a bulk modulus of 224 GPa. Each 1% of volume changes a by 0.39% and c by 0.21%.", "The integral of the spin density's size, which is 0.15 μB per atom, changes by −1.17% when squeezed and by +1.30% when stretched, so d ln m/d ln V is 0.62.", "The remaining notes are on the crystal's structure and ground state.", "The ground state leaves out spin–orbit coupling, which is strong on Ru, and can change or remove the moments, and with them the order and any gap."]}, "run_times": {"this_property": ["r²SCAN relaxation in a fixed cell, 5 runs (12 atoms, 9×9×9 k-mesh, spin-polarised): from 29 s (3 steps) to 54 s (5 steps) on 16 vCPUs (AMD EPYC), summing to 3.1 min."]}}